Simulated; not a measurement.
{"formula": "NdPdAs", "space_group": "P6_3/mmc", "property": "Seebeck coefficient against doping and temperature", "of": {"carriers": "holes"}, "method": {"name": "Boltzmann equation at a constant relaxation time, on r²SCAN's bands with spin–orbit coupling", "program": "VASP 6.6.1 and BoltzTraP2 26.3.1", "known_error": "In our tests on six undoped semimetals at 300 K, it had the wrong sign in four, and missed the measured coefficients by 9 to 177 μV/K. In later tests with our DFT code on ScAs and WSi₂, whose bands overlap by over 1 eV, it had the right signs, and missed their small coefficients by up to 7 μV/K. Our only test on a doped crystal whose bands overlap by over 0.1 eV in r²SCAN was Cu₃SbSe₄, which is really a semiconductor, and there it missed measured coefficients by up to 340 μV/K."}, "notes": ["The bands are VASP's, with its own PAW files, since our DFT code can't give spin–orbit coupling with the PAW files that we made to hold 4f in the core. So their gap without the coupling can differ from the ground state's.", "Each mass is that of one parabolic band with as many holes and the same conductivity or Seebeck coefficient. Those are of the holes alone, and count the undoped crystal's own among them.", "The values without an axis are for grains of all orientations side by side.", "While one sign of carrier conducts, the coefficient depends on how the relaxation time changes with energy, and not on its length. The second set of values has scattering in proportion to the density of states, which in doped crystals missed measurements by more, nearly always falling short, and sometimes had the wrong sign. Among undoped semimetals it had the measured sign in CoSi, NbP, NbAs, TaAs and ScAs, but on r²SCAN's bands not in Fe₂VAl.", "Doping only moves the Fermi level in the static crystal's bands, which is crude at 10²¹ per cm³. Phonon drag and polarons are left out, and whether the crystal can be so doped or so heated isn't calculated.", "The remaining notes are on the crystal's structure and ground state.", "Nd is calculated as trivalent, with its 4f electrons held in the core, so their moment and levels are left out. Its PAW file is pslibrary's, regenerated with an added f projector that was set by agreement with VASP."], "caution": "Some of these results are doubtful; see the notes after them.", "structure": {"cell": {"a": 4.353, "c": 7.852}, "sites": [["Nd", "2a", 0, 0, 0], ["Pd", "2c", "1/3", "2/3", 0.25], ["As", "2d", "1/3", "2/3", 0.75]], "relaxed_in": "r²SCAN", "starting_structure": "a calculated one from the Materials Project"}, "values": {"net_doping_per_cm3": [1e+18, 1e+19, 1e+20, 1e+21], "seebeck_coefficient_microvolt_per_K": {"300 K": [-8, -7, -6, 10], "600 K": [-13, -13, -10, 15], "900 K": [-15, -14, -12, 16]}, "seebeck_coefficient_with_scattering_by_density_of_states_microvolt_per_K": {"300 K": [68, 68, 70, 40], "600 K": [104, 104, 102, 46], "900 K": [92, 91, 88, 44]}, "seebeck_coefficient_by_axis_microvolt_per_K": {"a": {"300 K": [-2, -2, -1, 12], "600 K": [0, 0, 1, 19], "900 K": [3, 3, 5, 23]}, "c": {"300 K": [-47, -46, -41, -3], "600 K": [-86, -86, -81, -19], "900 K": [-112, -111, -108, -48]}}, "conductivity_over_relaxation_time_1e18_per_ohm_m_s": {"300 K": [78, 78, 77, 81], "600 K": [82, 82, 82, 87], "900 K": [90, 90, 89, 94]}, "conductivity_over_relaxation_time_by_axis_1e18_per_ohm_m_s": {"a": {"300 K": [100, 100, 100, 110], "600 K": [110, 110, 110, 120], "900 K": [110, 110, 110, 130]}, "c": {"300 K": [31, 31, 29, 26], "600 K": [36, 36, 35, 27], "900 K": [41, 41, 40, 30]}}, "undoped_seebeck_coefficient_microvolt_per_K": {"300 K": -8, "600 K": -13, "900 K": -15}, "undoped_seebeck_coefficient_with_scattering_by_density_of_states_microvolt_per_K": {"300 K": 68, "600 K": 104, "900 K": 92}, "undoped_seebeck_coefficient_by_axis_microvolt_per_K": {"a": {"300 K": -2, "600 K": 0, "900 K": 3}, "c": {"300 K": -47, "600 K": -86, "900 K": -112}}, "undoped_conductivity_over_relaxation_time_1e18_per_ohm_m_s": {"300 K": 78, "600 K": 82, "900 K": 90}, "undoped_conductivity_over_relaxation_time_by_axis_1e18_per_ohm_m_s": {"a": {"300 K": 100, "600 K": 110, "900 K": 110}, "c": {"300 K": 31, "600 K": 36, "900 K": 41}}, "undoped_carriers_of_each_sign_per_cm3": {"300 K": 6.8e+20, "600 K": 7.6e+20, "900 K": 8.8e+20}, "fermi_level_below_the_valence_band_top_eV": {"300 K": [1.02, 1.02, 1.03, 1.15], "600 K": [1.05, 1.05, 1.06, 1.17], "900 K": [1.08, 1.08, 1.09, 1.2]}, "conductivity_mass_in_electron_masses": {"300 K": [0.35, 0.35, 0.35, 0.37], "600 K": [0.36, 0.36, 0.36, 0.38], "900 K": [0.37, 0.37, 0.37, 0.4]}, "seebeck_mass_in_electron_masses": {"300 K": [0.71, 0.71, 0.71, 0.54], "600 K": [0.63, 0.63, 0.63, 0.54], "900 K": [0.58, 0.58, 0.57, 0.53]}, "highest_power_factor_over_relaxation_time_1e10_W_per_m_K2_s": {"300 K": 0.89, "600 K": 2.1, "900 K": 2.4}, "doping_at_that_power_factor_per_cm3": {"300 K": 1e+21, "600 K": 1e+21, "900 K": 1e+21}, "seebeck_coefficient_at_that_power_factor_microvolt_per_K": {"300 K": 10, "600 K": 15, "900 K": 16}, "overlap_of_these_bands_eV": 1.13}, "ground_state": {"method": "r²SCAN", "program": "our DFT code", "energy_above_hull_meV_per_atom": 0, "magnetic_order_without_4f_moments": "none"}, "notes_on_the_results": {"notes": ["The undoped crystal's own electrons and holes change the coefficient by 10 μV/K or more up to 10²⁰ per cm³ at 300 K, up to 10²¹ at 600 K and up to 10²¹ at 900 K, and the second set's often at heavier doping and lower temperature too. Those values, of which some even have their sign reversed, hang on the overlap, and on giving electrons and holes the same relaxation time. r²SCAN can close a real gap. In our DFT code and without spin–orbit coupling, HSE06 gives these bands no gap.", "The bands have an overlap of 1.13 eV, against an overlap of 1.15 eV without spin–orbit coupling. A narrow gap or an overlap can change much with the method, and these results with it. The 4f electrons of Nd are held in the core. That leaves out their moments, which would scatter the carriers, and their levels, which may lie in the gap and trap them.", "Within 0.3 eV of their top, the valence bands have maxima at Γ (one valley).", "BoltzTraP2 interpolated the bands from 716 k-points that symmetry leaves distinct, and misses further points in and around the overlap by about 5 meV.", "If the real crystal has a gap, even HSE06 may leave it too narrow or closed, since the structure was relaxed without one, which can move the bonds that set it.", "The undoped values hang on the overlap, and the coefficient above all on the assumption that electrons and holes have the same relaxation time. At 300, 600 and 900 K the two sets disagree even in its sign, so the bands alone don't settle it.", "The highest power factor is sought among the dopings of 10¹⁷ to 10²¹ per cm³ that give the coefficient the carriers' own sign, and leave the Fermi level within 0.5 eV of the overlap. At 300, 600 and 900 K it is still rising at one of those limits. At 300, 600 and 900 K its coefficient is under 100 μV/K in size, so the carriers' own conduction of heat would leave a poor thermoelectric."]}, "run_times": {"this_property": ["VASP, r²SCAN single point, 2 runs (6 atoms): 34 s (75 k-points, light settings) and 99 s (405 k-points) on 4 vCPUs (Intel Xeon).", "VASP, r²SCAN single point with band energies (6 atoms, 405 k-points, bands at 90 k-points): 4.2 min on 4 vCPUs (Intel Xeon).", "VASP, r²SCAN+SOC single point with band energies, 4 runs (6 atoms, 600 k-points): from 13 min (bands at 36 k-points) to 41 min (bands at 247 k-points) on 16 vCPUs (AMD EPYC), summing to 2.0 h.", "BoltzTraP2, band interpolation and Boltzmann transport (6 atoms, 22 bands, 716 irreducible k-points): 43 s on 4 vCPUs (AMD EPYC).", "BoltzTraP2, band interpolation and search for valleys (6 atoms, 22 bands, 716 irreducible k-points): 30 s on 4 vCPUs (AMD EPYC).", "Together these used 33 vCPU-hours."]}}